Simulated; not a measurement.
{"formula": "Mn4AlSnC2", "space_group": "P-6m2", "property": "orbital make-up of the electronic states", "method": {"name": "r²SCAN, with Löwdin's projections of the states", "program": "our DFT code", "known_error": "In our tests on 61 crystals, our DFT code and VASP agreed within 0.05 eV on a centre and 1 point on a share nine times in ten, but another choice of orbitals often changes a share by 10 to 60% of itself, and typically moves a centre by 0.1 eV, or by 0.3 for an early metal's d and 0.7 for a metal's p."}, "notes": ["Our DFT code projects the states on free atoms' orbitals, made orthogonal by Löwdin's method, and our own script averages over energy, so counts and shares are approximate.", "A shell's centre is the mean energy of the middle 80% of its filled states, over all its element's atoms, and its marks are the means around their 10% and 90% points. Its count includes its share of the bonds, so a formally empty shell has one too.", "Energies are from the Fermi level, and states are counted down to −12 eV, or −17 for Al 3p, Sn 5s, Sn 5p and C 2p. A shell may have gaps between its marks, so its centre is a mean and needn't be a level. Weight in a distant band can pull a mark far out, and the centre too.", "Densities of states are of both spins, and are converged to about 5%, except beside narrow peaks and in dips. Those at the Fermi level are averaged over about 0.1 eV, so beside a steep edge they take in its tail.", "The rest of the states lies in shells that aren't named, such as most elements' outer s, or in no orbital, as between the atoms. Most metals' empty p shells aren't projected on, so their neighbours' counts and shares take in part of that weight.", "These states are calculated without spin–orbit coupling, which would split Sn 5p.", "The remaining notes are on the crystal's structure and ground state.", "r²SCAN puts grey tin, the reference for Sn, about 0.1 eV per atom too far below white tin, the metal (against the real difference in Mehl et al., arXiv:2010.07168). So a metal's formation energy can be about 0.1 eV too high for each Sn atom, as our fit to measured intermetallics also finds, with a wide scatter. That changes its energy above the hull only where elemental Sn is a competing phase.", "r²SCAN can give a metal moments that are too large, or that the real one lacks, and can choose the wrong order."], "structure": {"cell": {"a": 2.978, "c": 12.902}, "sites": [["Mn", "2g", 0, 0, 0.32], ["Mn", "2h", "1/3", "2/3", 0.1614], ["Al", "1a", 0, 0, 0], ["Sn", "1d", "1/3", "2/3", 0.5], ["C", "2i", "2/3", "1/3", 0.2403]], "relaxed_in": "r²SCAN", "starting_structure": "a calculated one from the Open Quantum Materials Database"}, "values": {"filled_shells": {"Mn 3d": {"electrons_per_atom": 5.6, "centre_eV": -3.04, "lower_mark_eV": -5.7, "upper_mark_eV": -1.1}, "Al 3p": {"electrons_per_atom": 2.4, "centre_eV": -3.69, "lower_mark_eV": -7.6, "upper_mark_eV": -1.1}, "Sn 5s": {"electrons_per_atom": 1.5, "centre_eV": -8.01, "lower_mark_eV": -12.0, "upper_mark_eV": -2.3}, "Sn 5p": {"electrons_per_atom": 2.9, "centre_eV": -4.68, "lower_mark_eV": null, "upper_mark_eV": -1.4}, "C 2p": {"electrons_per_atom": 3.4, "centre_eV": -5.42, "lower_mark_eV": -7.1, "upper_mark_eV": -3.4}}, "states_at_the_fermi_level_per_eV_per_atom": 0.51, "mean_states_per_eV_per_atom_in_ranges_from_the_fermi_level": {"−1.5 to 0 eV": 0.4, "−0.3 to 0 eV": 0.42, "0 to 0.3 eV": 0.64, "0 to 1.5 eV": 0.65}, "shares_at_the_fermi_level_percent": {"Mn 3d": 80, "Sn 5p": 4, "Al 3p": 4, "C 2p": 3, "Sn 5s": 2, "the rest": 7}, "states_at_the_fermi_level_per_eV_per_atom_of_its_element": {"Mn 3d": 0.81, "Al 3p": 0.15, "Sn 5s": 0.088, "Sn 5p": 0.18, "C 2p": 0.069}}, "ground_state": {"method": "r²SCAN", "program": "our DFT code", "energy_above_hull_meV_per_atom": 105, "magnetic_order": "antiferromagnetic"}, "notes_on_the_results": {"notes": ["Part of Sn 5p lies far down, among the s bands, which pull its lower mark down to −9.8 eV, so that isn't given as a value.", "Within 1.5 eV of the Fermi level the density of states, per eV and atom and averaged over about 0.1 eV, is highest (0.80) at the upper end of that range. Within 1.5 eV of the Fermi level it is lowest (0.26) at −0.45 eV."]}, "run_times": {"this_property": ["Our DFT code, r²SCAN single point with density of states (16 atoms, 588 k-points, 1,875-point k-mesh for the density of states, spin-polarised): 65 s on 16 vCPUs (Intel Xeon)."]}}